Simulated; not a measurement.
{"formula": "WMo3Se8", "space_group": "P-6m2", "property": "large polarons", "method": {"name": "r²SCAN+rVV10, by Fröhlich's model and Feynman's solution of it, from the band masses, the Born charges and the vibrations at Γ, with the response to a field in r²SCAN", "program": "dft", "known_error": "In our tests on six simple semiconductors and halides, the electrons' coupling lay within 20% of the value that follows from measurements in five (listed by Devreese, arXiv:cond-mat/0004497) and was half of it in CuCl (whose measured phonon we took from memory), and holes, edges of d or f bands and compounds of Pb, Bi or Po weren't tested."}, "notes": ["Spin–orbit coupling is left out. Where the edge is made of the p, d or f levels of W or Se, it can change a mass severalfold, and the other values change with the mass.", "Masses are in electron masses, at the polar phonons' energy from each band edge, and α is the Fröhlich coupling. The model leaves out short-range forces, which can trap a carrier whatever its α.", "Here k is in the reciprocal vectors of the cell that is given."], "caution": "Some of these results are doubtful; see the notes after them.", "structure": {"cell": {"a": 3.304, "c": 26.212}, "sites": [["W", "1a", 0, 0, 0], ["Mo", "1b", 0, 0, 0.5], ["Mo", "2h", "1/3", "2/3", 0.2502], ["Se", "2g", 0, 0, 0.187], ["Se", "2g", 0, 0, 0.3135], ["Se", "2h", "1/3", "2/3", 0.0635], ["Se", "2h", "1/3", "2/3", 0.4368]], "relaxed_in": "r²SCAN+rVV10", "starting_structure": "a calculated one from the Alexandria database"}, "values": {"electron_frohlich_coupling": 0.024, "electron_polaron_binding_meV": 0.85, "electron_polaron_mass_m_e": 0.61, "hole_frohlich_coupling": null, "hole_polaron_binding_meV": null, "hole_polaron_mass_m_e": null, "mean_longitudinal_polar_phonon_meV": 36}, "ground_state": {"method": "r²SCAN+rVV10", "program": "dft", "energy_above_hull_meV_per_atom": 0, "magnetic_order": "none"}, "notes_on_the_results": {"notes": ["ε∞ is 12.59 and ε₀ is 12.9, and 1/ε∞ − 1/ε₀, as a mean over directions, is 0.00155. The longitudinal polar modes that screen most lie between 36 and 44 meV.", "Electrons, at a point near k = (0.18, 0.18, 0): the conductivity mass is 0.61, and α uses ⟨√m⟩² = 0.61. Summed over the polar modes, α is 0.02, and with a mean phonon of 36 meV the length √(ħ/2mω) is 13.2 Å. The polaron is bound by 0.85 meV, and its mass is 0.61. Another valley at K, 0.14 eV further from the gap, is left out.", "Holes, at Γ: the conductivity mass is 0.11, and α uses ⟨√m⟩² = 1.4. Summed over the polar modes, α is 0.04, and with a mean phonon of 36 meV the length √(ħ/2mω) is 8.7 Å. The polaron is bound by 1.3 meV, and its mass is 0.11. With the band's anisotropy, the coupling is taken to add to the polaron's mass as α = 0.01 would in a round band. By direction and band, the masses run from about 0.82 to 20 or more, so one mass stands for them only roughly. None of these numbers for the holes counts as a value, since in some directions their band turns back short of the energy at which its mass is fitted, which can make the conductivity mass several times too light.", "The lowest vibration at Γ, at 16 cm⁻¹, is too near zero to tell whether the crystal would distort.", "With so narrow a calculated gap, ε∞ and a light band's mass can be far off, and the polarons' values with them.", "The remaining notes are on the crystal's structure and ground state.", "The crystal's relaxation began in space group P3m1 with 12 atoms in the primitive cell, and ended within 0.03 Å of the higher symmetry of space group P-6m2.", "At its size, the gap in r²SCAN+rVV10 is typically 20 to 40% too narrow, by our tests, and can be under half the real one."]}, "run_times": {"this_property": ["r²SCAN+rVV10 finite-difference Γ-point phonons with their ground state (12 atoms, 200 k-points): 2.3 min on 16 vCPUs (AMD EPYC).", "r²SCAN DFPT permittivity and Born charges with their ground state (12 atoms, 200 k-points, 200-point k-mesh for the density and further k-points of its own for the field's response): 31 s on 16 vCPUs (AMD EPYC).", "r²SCAN+rVV10 single point with band energies, 2 runs (12 atoms, 200 k-points): 15 s (bands at 42 k-points) and 22 s (bands at 99 k-points) on 16 vCPUs.", "r²SCAN+rVV10 single point with band energies, 3 runs (12 atoms, 200 k-points): from 17 s (bands at 1 k-point) to 24 s (bands at 11 k-points) on 4 vCPUs (AMD EPYC), summing to 64 s.", "Together these used 59 vCPU-minutes."]}}